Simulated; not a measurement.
{"formula": "Ti2PtCu2AuZn2", "space_group": "P-4m2", "property": "optical response and colour of a metal", "method": {"name": "r²SCAN", "program": "dft", "known_error": "In our tests on 21 metals, its reflectance near 633 nm missed the measured one by 4 percentage points in the median, but by 19 to 28 in copper, TiN and AuAl₂, and in an earlier test by 38 in VN."}, "notes": ["The spectrum is that of independent particles, without local fields or spin–orbit coupling. The free electrons' damping isn't calculated, but taken as 0.1 eV. The transitions between bands are smeared by 0.1 eV, and their lifetimes, which would smooth peaks and dips, are left out.", "A reflectance is a flat surface's at normal incidence, and the colour is that of its mirror reflection in daylight. They and ε are means over polarisations. The film is free-standing and has that mean ε, and the sunlight is AM1.5G. The sphere is far smaller than the wavelength, and a value for a range is a mean over photon energy. The dip is the lowest clear local minimum from 390 to 750 nm, and its place is only rough.", "r²SCAN puts the filled d bands of Cu too high, so any transitions from them begin too low, in a true metal by some tenths of an eV.", "The lowest plasmon is taken as the first energy at which ε₁ rises through zero with an ε₂ under 2, or under 5 if that zero is sharp. The strongest peak of energy loss can lie far higher. Over 8 eV ε₁ often grazes zero, so the plasmon can be many eV wide, and another zero could have counted. Its energy hasn't been tested against measurement."], "structure": {"cell": {"a": 4.31, "c": 6.21}, "sites": [["Ti", "2g", 0, 0.5, 0.2406], ["Pt", "1a", 0, 0, 0], ["Cu", "1b", 0.5, 0.5, 0], ["Cu", "1d", 0, 0, 0.5], ["Au", "1c", 0.5, 0.5, 0.5], ["Zn", "2g", 0, 0.5, 0.7514]], "relaxed_in": "r²SCAN", "starting_structure": "a calculated one from the Open Quantum Materials Database"}, "values": {"unscreened_plasma_energy_of_free_electrons_eV": 3.65, "polarisation_of_plasmon_and_onset": "none, as they are those of the mean ε", "lowest_plasmon_eV": 13.77, "interband_onset_eV": null, "reflectance_percent": {"450 nm": 40, "550 nm": 48, "633 nm": 52, "650 nm": 52}, "permittivity_at_633_nm": {"ε1": 0.61, "ε2": 18}, "dip_in_reflectance": {"wavelength_nm": 440, "reflectance_percent": 40}, "interband_ε2": {"0.5 eV": 13, "0.75 eV": 25, "1 eV": 48, "1.25 eV": 30, "1.5 eV": 23, "2 eV": 18, "3 eV": 12, "5 eV": 9.4}, "colour_CIELAB": {"L*": 75, "a*": 1, "b*": 8, "C*": 8}, "sunlight_absorbed_by_an_opaque_piece_percent": 46, "daylight_through_a_10_nm_film_percent": 29, "width_of_hyperbolic_range_eV": 0.0, "absorption_of_a_small_sphere_in_water_um2_per_um3": {"400 to 700 nm": 16, "700 to 1350 nm": 5.3}, "mean_interband_ε2_from_800_to_2500_nm": 30}, "ground_state": {"method": "r²SCAN", "program": "dft", "energy_above_hull_meV_per_atom": 37, "magnetic_order": "none"}, "notes_on_the_results": {"notes": ["The free electrons' plasma energy is 3.65 eV (3.7 across c and 3.6 along c). The mean ε₁ first rises through zero at 0.61 eV, but with an ε₂ of 14 that is too damped to count as a plasmon. The lowest zero that is sharp, or has little loss, is the plasmon at 13.77 eV.", "Up to 8 eV, the mean ε₂ of the transitions between bands has local peaks of 50 at 1.0 eV and 16 at 4.2 eV. It is already over 1 at 0.3 eV, the lowest energy that is looked at, so no onset is given. A clear window, in which it stays under 1 just above the plasmon, is looked for only where the plasmon lies under 5 eV.", "The absorption of a small sphere of it in water has no strong, clear peak between 0.5 and 5 eV, but rises to 53 μm² per μm³ by 5 eV. The sphere's plasmon needs ε₁ near −3.5 and a small ε₂.", "From 2.07 eV to 2.25 eV, ε₁ is negative for one polarisation and positive for another, and that is the widest of several such stretches. But to count as hyperbolic it has to be larger in size than ε₂ in both, and no such range is 0.05 eV wide. Within that stretch it comes nearest at 2.16 eV, where ε is −0.94 + 16i across c and 0.90 + 16i along c."]}, "run_times": {"this_property": ["r²SCAN single point with independent-particle optics (8 atoms, 490 k-points, 245-point k-mesh for the optics, 115 bands, k·p interpolation between the k-points): 65 s on 4 vCPUs (AMD EPYC)."]}}